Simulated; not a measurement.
{"formula": "Nb3O7F", "space_group": "Cm", "property": "band gap under pressure", "method": {"name": "r²SCAN, from cells of slightly less and more volume with the shape and atoms relaxed, at 0 K", "program": "dft", "known_error": "In our tests of r²SCAN on nine mostly stiff crystals without moments, the gap's dE/d ln V was on average 1.0 eV from the measured one and its dE/dP 7 meV per GPa, though a soft crystal's error per GPa can be many times that."}, "notes": ["The remaining notes are on the crystal's structure and ground state.", "The gap in r²SCAN is typically 20 to 30% too narrow, by our tests."], "caution": "Some of these results are doubtful; see the notes after them.", "values": {"gap_slope_with_pressure_meV_per_GPa": null, "gap_slope_with_log_volume_eV": null, "least_direct_gap_slope_with_log_volume_eV": -1.26, "hydrostatic_bulk_modulus_GPa": 173}, "structure": {"cell": {"a": 10.667, "b": 6.418, "c": 3.943, "beta": 90.16}, "sites": [["Nb", "2a", 0, 0, 0], ["Nb", "2a", 0.3019, 0, 0.1137], ["Nb", "2a", 0.6045, 0, 0.0911], ["O", "2a", 0.302, 0, 0.5639], ["O", "2a", 0.6134, 0, 0.5434], ["O", "2a", 0.9913, 0, 0.5493], ["O", "4b", 0.1569, 0.192, 0.0439], ["O", "4b", 0.4475, 0.1922, 0.0556], ["F", "2a", 0.8024, 0, 0.0476]], "relaxed_in": "r²SCAN", "starting_structure": "a guess, made by putting other elements into another crystal's structure, and relaxing or resizing it with learned potentials"}, "ground_state": {"method": "r²SCAN", "program": "dft", "energy_above_hull_meV_per_atom": 1, "band_gap_eV": 2.86, "magnetic_order": "none"}, "notes_on_the_results": {"notes": ["With 2% less and more volume (steps of 0.02 in ln V), and the shape and atoms relaxed, the pressure changes by +3.74 and −3.18 GPa, which is a bulk modulus of 173 GPa. Each 1% of volume changes a by 0.25%, b by 0.25% and c by 0.50%, and the angles too.", "The r²SCAN gap changes by −29 meV when squeezed and by +46 meV when stretched. Those make no single slope. The squeezed side alone gives a dE/d ln V of 1.46 eV and the stretched side 2.30, and neither counts as a result.", "The least direct gap changes by +28 meV when squeezed and by −23 meV when stretched, so its dE/d ln V is −1.26 eV and its dE/dP is 7.3 meV per GPa."]}, "run_times": {"this_property": ["r²SCAN relaxation in a fixed cell, 9 runs (11 atoms, 288 k-points): from 12 s (3 steps) to 20 s (5 steps) on 16 vCPUs (AMD EPYC), summing to 2.5 min.", "r²SCAN single point with band energies, 3 runs (11 atoms, 72 k-points, bands at 62 k-points): 13 to 14 s each on 4 vCPUs (AMD EPYC), summing to 41 s.", "Together these used 42 vCPU-minutes."]}}